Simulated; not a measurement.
{"formula": "AgPtO2", "space_group": "P2/m", "property": "spin–orbit splittings at the band edges", "method": {"name": "r²SCAN with spin–orbit coupling", "program": "dft", "known_error": "In our tests on 11 semiconductors with no atom heavier than tellurium, r²SCAN's split-off energies were typically 5% under the measured ones (in Carrier and Wei, arXiv:cond-mat/0403409), while its gaps are usually too narrow, and its spin splittings have had only one test against measurement (Sakano et al., arXiv:1205.3005)."}, "notes": ["The bands, and so the gap, were made self-consistent with spin–orbit coupling, with no atom moved.", "The crystal has an inversion, which with time reversal keeps every level twofold, so no band's spins are split.", "Coordinates of k are in the reciprocal axes of the conventional cell.", "The remaining notes are on the crystal's structure and ground state.", "r²SCAN puts Cu's and Ag's filled d levels too high, so such a compound's gap is typically 0.8 to 1.5 eV too narrow, and can close."], "caution": "The crystal's structure or ground state is in some doubt; see the notes after the results.", "values": {"r²SCAN_gap_without_the_coupling_eV": 0.64, "r²SCAN_gap_with_the_coupling_eV": 0.65, "valence_top_at": "Γ", "conduction_bottom_at": "near k = (0.5, 0.3, 0)", "valence_spin_splitting_meV": 0, "valence_spin_splitting_coefficient_α_eV_Å": 0, "conduction_spin_splitting_meV": 0, "conduction_spin_splitting_coefficient_α_eV_Å": 0}, "structure": {"cell": {"a": 6.244, "b": 3.091, "c": 6.358, "beta": 117.71}, "sites": [["Ag", "1a", 0, 0, 0], ["Ag", "1c", 0, 0, 0.5], ["Pt", "1d", 0.5, 0, 0], ["Pt", "1h", 0.5, 0.5, 0.5], ["O", "2m", 0.2666, 0, 0.3667], ["O", "2n", 0.4119, 0.5, 0.769]], "relaxed_in": "r²SCAN", "starting_structure": "a calculated one from the Materials Project"}, "ground_state": {"method": "r²SCAN", "program": "dft", "energy_above_hull_meV_per_atom": 23, "magnetic_order": "none"}, "notes_on_the_results": {"notes": ["Without the coupling, neither edge is a threefold level that lies clear of the other bands, so no split-off energy is given.", "The remaining notes are on the crystal's structure and ground state.", "Learned potentials relaxed some other structures of this formula and put them higher, and DFT didn't calculate them, so one may still be lower."]}, "run_times": {"this_property": ["r²SCAN+SOC single point with band energies (8 atoms, 144 k-points, with a search for the band edges over many further k-points): 13 s on 16 vCPUs (AMD EPYC)."]}}